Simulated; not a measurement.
{"formula": "Rb2CaCe2S6", "space_group": "C2/m", "property": "refractive index and optical absorption", "method": {"name": "r²SCAN+rVV10 by independent particles, moved to HSE06's gap, without excitons, local fields, phonons or spin–orbit coupling", "program": "dft", "known_error": "In our tests on 54 crystals with direct gaps over 1.2 eV, it missed the refractive index measured below the gap by 3% on average, while Abbe numbers were about a quarter too high, and absorption near the edge was often only half the measured."}, "notes": ["r²SCAN+rVV10 misplaces the f levels of Ce, so the transitions from or to them are unreliable.", "The onsets share the error of HSE06's gap. In our three tests on gaps that end in an empty f level, HSE06 without spin–orbit coupling lay 0 to 1.1 eV above the measured optical gap.", "Coordinates of k are in the reciprocal axes of the conventional cell.", "The remaining notes are on the crystal's structure and ground state.", "r²SCAN leaves the 4f electron of trivalent Ce at the Fermi level, which can make an insulator a metal. A partly filled 4f shell has several states in r²SCAN, and a calculation can end in one that is up to 0.1 eV per atom above the lowest.", "The gap in r²SCAN+rVV10 is typically 20 to 30% too narrow, by our tests."], "caution": "Some of these results are doubtful; see the notes after them.", "structure": {"cell": {"a": 7.063, "b": 12.294, "c": 8.006, "beta": 106.36}, "sites": [["Rb", "4g", 0, 0.1619, 0], ["Ca", "2c", 0, 0, 0.5], ["Ce", "4h", 0, 0.3343, 0.5], ["S", "4i", 0.2838, 0, 0.3108], ["S", "8j", 0.2323, 0.1747, 0.6887]], "relaxed_in": "r²SCAN+rVV10", "starting_structure": "a calculated one from the Alexandria database"}, "values": {"refractive_index_at_long_wavelengths": 2.2, "electronic_permittivity": 4.83, "refractive_index_at_589_nm": 2.4, "refractive_index_at_589_nm_by_polarisation": {"perpendicular to the ab plane": 2.17, "along b": 2.51, "along a": 2.52}, "birefringence_at_long_wavelengths": 0.216, "birefringence_at_589_nm": 0.343, "abbe_number": null, "onset_of_direct_absorption_at_1_per_μm_eV": 2.68, "onset_above_band_gap_eV": 0.21, "onset_of_direct_absorption_at_10_per_μm_eV": 2.77, "direct_absorption_at_589_nm_per_μm": 0, "efficiency_of_an_ideal_solar_cell_0.5_μm_thick_by_direct_absorption_percent": 8.7}, "ground_state": {"method": "r²SCAN+rVV10", "program": "dft", "energy_above_hull_meV_per_atom": 46, "magnetic_order": "none"}, "notes_on_the_results": {"notes": ["Every transition is moved up by 1.04 eV, which makes the least direct gap 2.57 eV, as in HSE06. The band gap in HSE06 is 2.47 eV, and without phonons nothing is absorbed between the two.", "The transition across r²SCAN+rVV10's least direct gap, at the zone-boundary point k = (0.5, 0.5, 0), is forbidden or nearly so: its Kane energy 2|p|²/m is under 0.01 eV. The first transition at that point whose mean Kane energy is 1 eV or more lies 2.69 eV higher.", "The polarisations' onsets lie close together: their spread, from where one reaches 1 per μm to where all do, is 0.07 eV.", "Up to 10 eV, the mean ε₂, smoothed by 0.1 eV, has peaks of 4.0 at 3.2 eV, 3.6 at 4.9 eV and 5.9 at 8.6 eV.", "The mean index rises by 0.2982 from 656 to 486 nm, for an Abbe number of 4.7, which doesn't count, since the crystal absorbs at or near those wavelengths.", "Sunlight (AM1.5G) offers 6.5 mA/cm² above the band gap of 2.47 eV, of which a film 500 nm thick on a mirror, with no reflection at its front, absorbs 4.3 by direct transitions. With only the radiative loss of a perfect absorber with that gap, a film's efficiency would be 8.7%.", "Spin–orbit coupling, which is left out, narrows the band gap by 0.08 eV, and may move the onsets by as much.", "The remaining notes are on the crystal's structure and ground state.", "Its Ce comes out tetravalent, with no moment, which is doubtful in a compound without N, O, F or Cl: in our tests Ce was trivalent in all 30 such compounds that had a gap and a measured structure, though most of their formulas ask for that. So the real crystal, if it exists, may have moments on Ce, and then a narrower gap or none, whatever the method's usual error."]}, "run_times": {"this_property": ["HSE06 single point with band energies (11 atoms, 30 k-points, bands at 6 k-points): 2.9 min on 16 vCPUs (Intel Xeon).", "r²SCAN+rVV10 single point with independent-particle optics (11 atoms, 60 k-points, 30-point k-mesh for the optics, 132 bands, k·p interpolation between the k-points): 49 s on 4 vCPUs (AMD EPYC).", "r²SCAN+rVV10 single point with independent-particle optics (11 atoms, 60 k-points, 1 k-point for the optics, 51 empty bands): 29 s on 4 vCPUs (AMD EPYC).", "Together these used 51 vCPU-minutes."]}}